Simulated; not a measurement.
{"formula": "ScHf5N3", "space_group": "C2/m", "property": "plasma frequency and Fermi velocity", "method": {"name": "r²SCAN", "program": "The DFT code and BoltzTraP2 26.3.1", "known_error": "In our tests on 28 metals, its plasma frequencies missed the measured ones by 13% in the median and were mostly too high, most of all in the magnets Fe and FeSn, at 1.7 and 2.6 times the measured."}, "notes": ["BoltzTraP2 interpolated the bands from 583 irreducible k-points. The sums over the Fermi surface are at 300 K, without spin–orbit coupling. The plasma frequency is Drude's, unscreened. All electrons are taken to have one mean free path λ, which isn't calculated. Correlations that make electrons heavier are left out."], "values": {"plasma_frequency_eV": 2.89, "rms_fermi_velocity_1e5_m_per_s": 3.64, "resistivity_times_mean_free_path_1e-16_ohm_m2": 23.0, "lowest_plasma_frequency_eV": 2.42, "highest_plasma_frequency_eV": 3.54, "resistivity_times_mean_free_path_along_best_axis_1e-16_ohm_m2": 15.6, "resistivity_times_mean_free_path_along_worst_axis_1e-16_ohm_m2": 31.4}, "structure": {"cell": {"a": 9.977, "b": 7.504, "c": 8.219, "beta": 115.92}, "sites": [["Sc", "4i", 0.1009, 0, 0.3038], ["Hf", "4g", 0, 0.2947, 0], ["Hf", "4i", 0.2381, 0, 0.0332], ["Hf", "4i", 0.4328, 0, 0.6371], ["Hf", "8j", 0.1644, 0.2042, 0.6638], ["N", "2a", 0, 0, 0], ["N", "2c", 0, 0, 0.5], ["N", "4i", 0.3328, 0, 0.8314], ["N", "4i", 0.3334, 0, 0.3338]], "relaxed_in": "r²SCAN", "starting_structure": "a calculated one from the Alexandria database"}, "ground_state": {"method": "r²SCAN", "program": "dft", "energy_above_hull_meV_per_atom": 75, "magnetic_order": "none"}, "notes_on_the_results": {"notes": ["The plasma frequency is 3.54 eV at 2° from [101], 2.57 at 10° from [10−1] and 2.42 along b, with a root mean square of 2.89. On their own k-mesh, these sums have 0.37 states per eV and atom at the Fermi level.", "The resistivity times λ is 15.6 × 10⁻¹⁶ Ω m² at 3° from [101], 28.9 at 9° from [10−1] and 31.4 along b, with a harmonic mean of 23.0."]}, "run_times": {"this_property": ["r²SCAN single point with band energies, 5 runs (18 atoms, 192 k-points): from 27 s (bands at 78 k-points) to 62 s (bands at 583 k-points) on 16 vCPUs (AMD EPYC), summing to 4.0 min.", "BoltzTraP2, band interpolation and Boltzmann transport, 3 runs (18 atoms, 8 bands): from 3 s (78 irreducible k-points) to 3 s (583 irreducible k-points) on 4 vCPUs (AMD EPYC), summing to 9 s.", "Together these used 65 vCPU-minutes."]}}